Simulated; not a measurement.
{"formula": "MnSnRuO6", "space_group": "P4_2nm", "property": "piezoelectric response", "method": {"name": "PBEsol+U (U = 3.9 eV on Mn and 3.5 eV on Ru), from the Berry phases and stresses of strained cells, the Born charges and the vibrations at Γ, at 0 K, in its magnetic order", "program": "dft", "known_error": "In our tests of r²SCAN on three crystals like wurtzite, d₃₃ was 2 to 20% from the measured one, and a soft crystal's coefficients, or those whose electrons' and atoms' parts largely cancel, can be much further off; none of those tests was on a magnet or was in PBEsol+U."}, "notes": ["The coefficients are the independent ones of one domain, in Voigt's notation, with x along a and y in the plane of a and b. e is for a held strain, and d for a free crystal. Both change sign in the inverted crystal.", "The values leave out spin–orbit coupling.", "The remaining notes are on the crystal's structure and ground state.", "The magnetic orders were compared without spin–orbit coupling, which is strong on Ru, and can change which is lowest.", "r²SCAN+U can choose the wrong magnetic order, or give one to a crystal that really has none."], "caution": "Some of these results are doubtful; see the notes after them.", "values": {"largest_longitudinal_e_C_per_m2": 0.22, "largest_longitudinal_d_pC_per_N": 0.7, "largest_shear_d_pC_per_N": 1.6, "size_of_hydrostatic_d_pC_per_N": 0.6, "largest_longitudinal_g_mV_m_per_N": 4.6, "largest_thickness_coupling_k2_percent": 0.1, "largest_shear_thickness_coupling_k2_percent": 0.2, "largest_clamped_film_e31f_C_per_m2": 0.16, "largest_harvesting_figure_GPa": 0.15, "e_C_per_m2": {"e15": -0.17, "e31": -0.13, "e33": -0.16}, "d_pC_per_N": {"d15": -1.6, "d31": -0.2, "d33": -0.2}, "elastic_constants_GPa": {"C11": 265, "C12": 195, "C13": 151, "C33": 456, "C44": 108, "C66": 208}}, "structure": {"cell": {"a": 4.574, "c": 9.219}, "sites": [["Mn", "2a", 0, 0, 0], ["Sn", "2a", 0, 0, 0.3329], ["Ru", "2a", 0, 0, 0.6663], ["O", "4c", 0.1839, 0.1839, 0.8387], ["O", "4c", 0.2007, 0.2007, 0.5031], ["O", "4c", 0.1961, 0.1961, 0.1583]], "relaxed_in": "r²SCAN+U (U = 1.7 eV on Mn)", "starting_structure": "a calculated one from the Alexandria database"}, "ground_state": {"method": "r²SCAN+U", "program": "dft", "energy_above_hull_meV_per_atom": 46, "magnetic_order": "ferrimagnetic"}, "notes_on_the_results": {"notes": ["In r²SCAN+U the gap is under 0.3 eV, so the crystal was relaxed again in PBEsol+U, with a U of 3.9 eV on Mn and 3.5 eV on Ru. These results are for that crystal, and the structure that is given is the one from which it began. The new cell is 0.3% smaller, and its gap on the k-mesh is 0.64 eV. Part of any difference from a crystal whose values are in another functional is then the functional's.", "The longitudinal e is largest in size along any direction 45° from c, at −0.22 C/m². Of that, −0.10 comes from the electrons with the atoms held, and −0.12 from the atoms' shifts, to which the vibration at 583 cm⁻¹ (95% O, by kinetic energy) gives −0.18.", "A plate's most nearly longitudinal thickness vibration has a coupling k² of up to 0.1%, with the plate's normal along (x, y, z) = (0.79, 0.00, 0.61). Along it, the static permittivity with the cell held is 18.1, and the stiffness against stretching is 339 GPa. A shear thickness vibration's k² is up to 0.2%, with the normal along any direction normal to c. Its motion is along (x, y, z) = (0.00, 0.00, 1.00) if the normal lies along x, with an e of 0.17 C/m² in size and a stiffness at zero field of 108 GPa. The static permittivity along that normal is 19.0.", "In a film that its substrate holds in the plane, the transverse coefficient e₃₁,f, which is the charge on its faces for a stretch in the plane, is up to 0.16 C/m² in size, with the film's normal along (x, y, z) = (0.88, 0.00, 0.48). With that normal, e₃₁,f is +0.16 C/m² for a stretch along (x, y, z) = (−0.48, 0.00, 0.88), against +0.03 for one across that. Of the +0.16, +0.09 comes from the electrons with the atoms held, and +0.07 from the atoms' shifts, to which the vibration at 583 cm⁻¹ (95% O, by kinetic energy) gives +0.29. The harvesting figure e₃₁,f²/ε is up to 0.15 GPa, with the normal along (x, y, z) = (0.88, 0.00, 0.48), where the film's relative permittivity is 18.4.", "In size, the largest longitudinal d is 0.7 pC/N, along any direction 52° from c. The largest voltage coefficient g of a plate with electrodes on its faces, which is d over the free crystal's permittivity, both along its normal, is 4.6 mV m/N, along any direction 51° from c. The largest shear coefficient of any cut is 1.6 pC/N in size, with the field along any direction normal to c, and the shear in a plane that contains the field. The hydrostatic coefficient, which is the polarisation that an equal pressure on all sides gives, is 0.6 pC/N in size. For a field along the polar axis, in whichever sense gives the larger result, the least of the three principal strain coefficients is 0.2 pC/N. That is no further from zero than its error of 0.8 pC/N, so its sign isn't settled.", "The remaining notes are on the crystal's structure and ground state.", "The crystal has moments on Ru, which has no U, and in our tests on such compounds so narrow a gap in r²SCAN+U was typically a seventh of HSE06's."]}, "run_times": {"this_property": ["PBEsol+U single point, 6 runs (18 atoms, spin-polarised): from 17 s (32 k-points, light settings) to 59 s (256 k-points) on 4 vCPUs (Intel Xeon), summing to 3.3 min.", "PBEsol+U search for the lowest filling of the orbitals, 2 runs (18 atoms, 16 k-points, spin-polarised, light settings): 16 to 70 s each on 4 vCPUs (Intel Xeon).", "PBEsol+U relaxation (18 atoms, 100 k-points, spin-polarised, 6 steps): 20 s on 16 vCPUs (Intel Xeon).", "PBEsol+U single point with band energies (18 atoms, 192 k-points, bands at 74 k-points, spin-polarised): 26 s on 16 vCPUs (Intel Xeon).", "PBEsol+U single point with band energies, 2 runs (18 atoms, 192 k-points, spin-polarised): 62 s (bands at 20 k-points) and 62 s (bands at 14 k-points) on 4 vCPUs (Intel Xeon).", "PBEsol+U DFPT Γ-point phonons, permittivity and Born charges with their ground state (18 atoms, 128 k-points, further k-points of its own for the field's response, spin-polarised): 2.1 min on 16 vCPUs (Intel Xeon).", "PBEsol+U single point with Berry-phase polarisation (18 atoms, 256 k-points, spin-polarised): 70 s on 4 vCPUs (Intel Xeon).", "PBEsol+U single point with Berry-phase polarisation, 4 runs (18 atoms, 256 k-points, spin-polarised): 24 to 43 s each on 16 vCPUs (Intel Xeon), summing to 2.4 min.", "Together these used 1.9 vCPU-hours."]}}